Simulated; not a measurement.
{"formula": "MnCoP2", "space_group": "P2_1/m", "property": "magnetocrystalline anisotropy and orbital moments", "method": {"name": "r²SCAN with spin–orbit coupling, in the projected form, by second variation, summed by tetrahedra", "program": "dft", "known_error": "On 20 ferromagnetic metals in our tests, given their measured structures and orders, it had the measured easy direction for 16 and the anisotropy constant within a factor of two for 10, but another order can reverse its sign. r²SCAN has no unique form for spins that can tilt. On 60 random magnets with small cells, in the DFT code but with smearing, older PAW data and coarser k-meshes, the spin–orbit part in its multicollinear form, which we trust less, differed from the projected form's by a median of 21%, and had the other sign for 6. In the projected form, second variation came within 10% of self-consistent runs for 56 of the 58 of those that had both."}, "notes": ["The anisotropy is for 0 K, and includes the dipolar energy. We haven't tested the orbital moments against measurements.", "An element's sites are numbered as they come in the structure.", "The remaining notes are on the crystal's structure and ground state.", "r²SCAN puts the magnetic metals Cr, Fe and Co too low in energy beside many of their compounds, so one that has been made can seem unstable, most of all where that element is among its competing phases.", "r²SCAN can give a metal moments that are too large, or that the real one lacks, and can choose the wrong order."], "values": {"anisotropy_constant_MJ_per_m3": 0.16, "anisotropy_energy_meV_per_magnetic_atom": 0.048, "easy_axis": "b", "hard_axis": "[1 0 0.07]", "direction_is_clear_of_the_k_point_error": true, "orbital_moments_μB": {"spins along b": {"Mn": 0.012, "Co": 0.004}, "spins along [−0.08 0 1]": {"Mn": 0.012, "Co": 0.003}}}, "structure": {"cell": {"a": 5.098, "b": 3.202, "c": 5.708, "beta": 90.42}, "sites": [["Mn", "2e", 0.0011, 0.25, 0.197], ["Co", "2e", 0.5006, 0.25, 0.2951], ["P", "2e", 0.1933, 0.25, 0.5714], ["P", "2e", 0.6894, 0.25, 0.9227]], "relaxed_in": "r²SCAN", "starting_structure": "a calculated one from the Open Quantum Materials Database"}, "ground_state": {"method": "r²SCAN", "program": "dft", "energy_above_hull_meV_per_atom": 52, "magnetic_order": "antiferromagnetic"}, "notes_on_the_results": {"notes": ["In the calculated order, spins are parallel out to 3.20 Å, and opposed in all of the Mn–Mn pairs at 3.81 Å and in all at 5.10 Å. The real crystal's pattern can be another.", "Spin–orbit coupling is added to the collinear state by second variation. In r²SCAN the spin moments within atomic spheres are Mn ±1.79, Co ±0.09, P2 ±0.06 μB.", "The easiest direction is b. Spins along [−0.08 0 1] cost 0.048 meV per magnetic atom more, and along [1 0 0.07], the hardest, 0.053. The barrier between the first two is K = 0.164 MJ/m³, to within about 0.013 from the k-points and how they are summed.", "In meV per magnetic atom, the energy along [−0.08 0 1] less that along b is made of +0.0308 from spin–orbit coupling in second variation with smearing, +0.0005 from removing the smearing and +0.0163 from the dipolar fields between the atoms (without a sample's shape). Half the change in each element's spin–orbit energy is Mn +0.0405, Co −0.0121, P +0.0028. That splits what two elements cause together equally between them, and would add up to the first part if second order were exact.", "Orbital moments are means over a site's atoms, projected on orthogonalised (Löwdin) atomic orbitals, in second variation, and positive where parallel to the atom's spin.", "The dipolar part is summed over the spin density of the run without spin–orbit coupling. It leaves out each atom's field on itself, taking an atom to be all the points that lie nearest to it. With touching spheres as the atoms, it would be +0.0178 meV per magnetic atom, in place of +0.0163.", "In its projected form, r²SCAN sees the spin density only along the direction that is being tested, so a tilt of the spins away from that direction has no exchange field.", "The finest k-mesh has 1,728 points. The directions' energies are summed on it by tetrahedra, which have no smearing but converge more slowly with the k-mesh. The density, the spin and orbital moments and the elements' shares have a Gaussian smearing of 0.1 eV. The PAW data and the cutoff, of 561 eV, are the defaults of the DFT code."]}, "run_times": {"this_property": ["r²SCAN single point (16 atoms, 216 k-points, spin-polarised): 27 s on 8 vCPUs (Intel Xeon).", "NumPy and SciPy, dipolar sum over the spin density: 5 s on 8 vCPUs (Intel Xeon).", "r²SCAN single point with force-theorem magnetic anisotropy, continued from the converged state (16 atoms, 216 k-points, 1,728-point k-mesh for the non-self-consistent bands, spin-polarised): 5.5 min on 8 vCPUs (Intel Xeon).", "Together these used 49 vCPU-minutes."]}}